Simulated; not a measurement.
{"formula": "CsTcO4", "space_group": "I4_1/a", "property": "band gap", "method": {"name": "HSE06, without phonons or spin–orbit coupling, but for the values that name the coupling", "program": "dft"}, "notes": ["HSE06's band edges were sought on its k-mesh, at points where the ground state's bands lie at or near their edges, and where its own levels pointed to a narrower gap. So a place that symmetry doesn't fix is usually taken from those bands, and is only rough.", "Coordinates of k are in the reciprocal axes of the conventional cell."], "caution": "The crystal's structure or ground state is in some doubt; see the notes after the results.", "values": {"band_gap_eV": 5.07, "gap_type": "indirect", "valence_top_at": "near k = (0.24, 0.09, 0.01)", "conduction_bottom_at": "Γ", "least_direct_gap_eV": 5.11, "least_direct_gap_at": "near k = (0.07, 0.05, 0)", "band_gap_with_spin_orbit_eV": 5.07}, "structure": {"origin_choice": 2, "cell": {"a": 5.989, "c": 14.245}, "sites": [["Cs", "4a", 0, 0.25, 0.125], ["Tc", "4b", 0, 0.25, 0.625], ["O", "16f", 0.0787, 0.029, 0.694]], "relaxed_in": "r²SCAN", "starting_structure": "a calculated one from the Open Quantum Materials Database"}, "ground_state": {"method": "r²SCAN", "program": "dft", "energy_above_hull_meV_per_atom": 5, "band_gap_eV": 4.02, "magnetic_order": "none"}, "notes_on_the_results": {"notes": ["At their nearest, the two edges' k-points lie 0.27 Å⁻¹ apart.", "Spin–orbit coupling doesn't change the gap in r²SCAN on this structure, and so is taken not to change HSE06's.", "The remaining notes are on the crystal's structure and ground state.", "The crystal lies 5 meV per atom above another structure of this formula, one from the Materials Project in space group Pnma."], "on_the_method": {"known_error": "In our tests on 35 oxides of early transition metals to which it gave over 4 eV, HSE06's gap was always wider than the measured one, mostly an edge of absorption, by 1.0 eV on average."}}, "run_times": {"this_property": ["HSE06 single point with band energies (12 atoms, 32 k-points, bands at 4 k-points): 27 s on 16 vCPUs (AMD EPYC).", "r²SCAN+SOC single point with band energies (12 atoms, 32 k-points, with a search for the band edges over many further k-points): 7 s on 16 vCPUs (AMD EPYC).", "Together these used 9.1 vCPU-minutes.", "Of these, the runs added for a study of the band edges with spin–orbit coupling (methods run: r²SCAN+SOC) used 1.9 vCPU-minutes.", "A calculation may also rest on runs that weren't added for it."]}}